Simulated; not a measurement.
{"material": "amorphous SiO₂/largely crystalline HfO₂ with an oxide layer of 50% Ga and 50% Sn, at 3.6×10¹⁴ cations/cm²", "family": "thinner and thicker dipole layers between amorphous silica and largely crystalline hafnia", "design": {"dopant": "Sn", "codopant": "Ga", "share": 50, "cations": 4}, "added_cations_1e14_per_cm2": {"Ga": 1.81, "Sn": 1.81}, "method": "Learned potentials made this structure. NEP89 quenched the two films, and PET-MAD relaxed them, and then, with every mass set to 25 u, melted the middle of the stack at 5000 K, held it at 3200 K for 4.5 ps, cooled it to 1400 K in 9 ps and then to 100 K, and relaxed it. r²SCAN at 500 eV (PAW, Γ point, dipole correction) then relaxed it for up to 12 steps, towards 0.12 eV/Å. Atoms tagged 0 stayed where the potentials put them, and those tagged 2 moved as one body. The undoped stacks' and crystalline oxides' values were calculated beforehand in the DFT code, with the same PAW files. A threshold shift is the vacuum step of a blank, which is the same stack with a layer of HfO₂, less this stack's. The blank's layer has as many cations as this one. What HSE06 adds to the blank is taken from a blank with eight. No cell was tested for whether bonds still join the silica to the hafnia.", "check_against_measurements": "At this dose the method failed its check. With La, Al and Y, mean shifts from the blank were 0.165 V off, where predicting no shift gives 0.166, though the three came out in the measured order. From the stack with no layer, which wasn't the check's zero, they were 0.05 V off. The measured values were interpolated or scaled from other doses, and the other elements and quantities are unchecked at this one. No measured shift was compared for Ga. No measured shift was compared for Sn.", "limits": "There is no silicon channel, gate metal or fixed charge, and the layer was put at the interface by hand. The potentials have no explicit long-range electrostatics. PET-MAD's energies favour large dipoles more than r²SCAN's do, so it probably exaggerates differences between layers. The slab's free faces can set its gap. The melt's height is fixed by an assumed volume for each oxide, which the added thickness mostly repeats.", "note": "This is one small glass. Its step scatters from glass to glass by 0.6 to 1.2 V, depending on the layer, so only the mean of many is a prediction. A state's shares are as the DFT code divides it among the atoms, and another division would give other shares.", "zero_of_the_shifts": "The blank only adds HfO₂ to HfO₂, which should shift nothing, yet its vacuum step lies 0.21 ± 0.05 V from that of the stack with no layer, for an unknown cause. So the zero of these shifts is unsure by about that much, and those from the blank were mostly more negative than the measured ones.", "threshold_shift_of_all_cells_V": {"mean": 0.028, "standard_error": 0.079, "cells": 119, "mean_from_the_stack_with_no_layer": 0.277}, "r2SCAN": {"vacuum_step_hafnia_less_silica_eV": -2.126, "slab_gap_eV": 2.549, "highest_filled_state_shares": {"O": 0.94, "Si": 0.06, "Hf": 0.0, "Ga": 0.0, "Sn": 0.0}, "lowest_empty_state_shares": {"O": 0.57, "Si": 0.07, "Hf": 0.05, "Ga": 0.01, "Sn": 0.31}, "threshold_shift_V": 0.584, "largest_force_left_eV_per_angstrom": 0.109, "dopants": {"Ga": {"effective_coordination_number": 4.43, "oxygen_bond_angstrom": 1.862, "share_of_its_oxygens_on_Si": 0.56, "share_of_its_oxygens_on_Hf": 0.78}, "Sn": {"effective_coordination_number": 4.24, "oxygen_bond_angstrom": 1.985, "share_of_its_oxygens_on_Si": 1.0, "share_of_its_oxygens_on_Hf": 0.11}}, "Si_O_Si_bridges": 38, "oxygens_on_one_Si": 19, "O_O_bonds": 0}, "structure_from_the_learned_potentials": {"cell_angstrom": [10.5, 10.5, 28.0], "elements": "O Si Si Si O O O Si O O O O O O O Si O O Si Si O O Si O O Si O O Si O Si O Si O Si O O O Si O O O O O Si Si O O O Si O O O O Si O O Si O O O O O Si O Si O Si Si Si O O O O O Hf O Hf O O Hf Hf Hf Hf Hf O O O Hf O O O O Hf O Hf O O O O O O O O O O O O O Hf O Hf Hf O Hf Hf O O O O Hf Hf O O O Hf O O Hf O Hf Hf Hf O O O Hf O O O O Hf O O O O O Ga O Sn O Ga Sn O O", "tags": "11101010011010101100010010001110100001111110111101101010100001010011101011112111111121212122222122121222122212212221111121112221112222112212212111111111111", "positions_angstrom": [[1.981, 0.497, 13.735], [7.153, 9.434, 10.521], [3.805, 5.513, 12.121], [6.634, 8.382, 7.553], [6.786, 0.427, 13.49], [3.826, 2.789, 8.868], [7.58, 0.494, 10.526], [9.465, 2.589, 8.321], [0.504, 2.255, 7.857], [7.802, 6.396, 13.134], [1.674, 5.56, 9.209], [0.215, 10.23, 7.815], [8.493, 8.545, 10.869], [9.564, 5.928, 6.134], [6.043, 9.168, 11.701], [0.152, 10.073, 6.179], [8.626, 2.342, 12.266], [7.524, 2.46, 15.192], [8.408, 1.641, 5.884], [4.251, 2.934, 7.328], [5.741, 6.997, 7.555], [2.527, 6.486, 11.999], [5.97, 5.375, 7.476], [7.142, 5.053, 6.412], [6.834, 4.717, 11.56], [5.689, 0.572, 6.146], [8.088, 7.968, 7.01], [10.138, 7.206, 8.444], [8.87, 1.301, 11.073], [3.404, 4.343, 13.133], [5.844, 4.315, 10.356], [8.391, 1.663, 7.519], [4.35, 1.945, 10.185], [6.766, 9.087, 8.995], [2.854, 0.858, 6.192], [1.548, 0.157, 5.52], [4.211, 0.313, 5.476], [1.438, 0.64, 9.994], [1.167, 6.972, 8.994], [4.73, 2.273, 14.715], [5.762, 2.693, 10.458], [9.142, 8.69, 13.421], [3.438, 1.953, 11.538], [4.683, 4.481, 7.029], [0.817, 1.251, 14.698], [8.052, 7.679, 14.081], [4.381, 4.979, 10.683], [9.448, 2.197, 9.872], [3.076, 2.492, 6.267], [6.026, 3.19, 15.122], [2.072, 8.297, 9.059], [6.43, 4.784, 8.912], [0.531, 8.167, 11.701], [9.149, 4.119, 7.924], [6.506, 5.483, 12.938], [2.651, 0.53, 7.802], [5.099, 6.292, 12.784], [9.586, 7.378, 6.911], [9.504, 0.503, 5.486], [8.792, 3.213, 5.485], [6.974, 1.133, 5.296], [4.5, 0.353, 9.822], [6.045, 9.573, 6.64], [5.952, 9.581, 13.309], [5.433, 1.809, 7.183], [8.686, 4.574, 6.431], [9.834, 0.112, 11.73], [9.647, 8.998, 11.912], [1.98, 7.928, 12.461], [1.196, 0.878, 8.436], [4.674, 7.884, 19.041], [10.424, 8.464, 6.013], [6.68, 5.722, 17.132], [4.985, 10.495, 18.885], [3.691, 10.482, 16.767], [8.496, 6.765, 17.364], [10.168, 1.328, 20.889], [3.164, 4.106, 18.584], [6.492, 8.217, 17.224], [1.438, 5.241, 18.856], [4.838, 1.492, 17.406], [10.198, 4.103, 18.548], [10.356, 9.271, 18.62], [6.846, 9.603, 18.494], [6.668, 5.107, 22.278], [1.39, 2.764, 19.118], [4.92, 9.059, 22.642], [4.958, 2.723, 19.059], [4.92, 7.691, 21.172], [3.048, 2.576, 17.228], [3.164, 3.857, 20.692], [6.668, 6.575, 20.883], [10.172, 3.856, 20.695], [10.168, 5.106, 22.281], [3.166, 1.327, 20.887], [8.531, 1.627, 16.901], [4.915, 3.81, 22.642], [1.421, 9.056, 22.644], [5.83, 3.319, 16.756], [10.167, 6.575, 20.888], [6.692, 0.676, 17.102], [1.42, 3.809, 22.654], [1.417, 0.998, 22.704], [8.418, 1.002, 22.703], [10.338, 2.555, 17.151], [8.414, 6.254, 22.701], [6.675, 3.854, 20.695], [4.919, 1.0, 22.696], [4.898, 5.274, 18.888], [4.919, 2.441, 21.171], [6.676, 9.104, 20.689], [2.876, 9.598, 15.058], [1.417, 7.69, 21.169], [1.417, 6.252, 22.702], [8.419, 7.693, 21.17], [1.452, 6.66, 17.402], [8.445, 5.211, 18.849], [3.063, 8.084, 16.816], [1.375, 2.752, 14.434], [1.564, 7.932, 19.037], [10.168, 10.353, 22.275], [3.272, 9.354, 18.517], [1.276, 0.453, 16.054], [6.266, 4.486, 14.222], [3.17, 6.576, 20.887], [6.67, 10.356, 22.274], [10.17, 9.105, 20.688], [8.872, 10.493, 18.033], [6.632, 4.222, 18.559], [8.481, 8.104, 19.008], [1.417, 2.443, 21.178], [8.42, 2.445, 21.176], [3.167, 10.352, 22.274], [8.423, 3.81, 22.653], [1.496, 0.007, 18.614], [10.397, 8.042, 17.118], [3.167, 5.105, 22.279], [6.672, 1.327, 20.884], [6.629, 8.422, 14.218], [4.92, 6.252, 22.704], [8.422, 9.059, 22.645], [4.926, 6.73, 17.449], [3.167, 9.104, 20.687], [10.226, 5.523, 17.067], [3.005, 9.02, 11.843], [8.541, 7.144, 15.477], [1.928, 8.12, 14.071], [1.473, 1.601, 17.58], [3.211, 5.56, 17.04], [2.878, 9.791, 10.097], [9.679, 1.089, 14.82], [8.198, 1.472, 13.744], [3.106, 2.451, 13.414], [8.184, 2.703, 18.604], [4.481, 9.738, 13.993]]}, "structure_after_r2SCAN": {"cell_angstrom": [10.5, 10.5, 28.0], "elements": "O Si Si Si O O O Si O O O O O O O Si O O Si Si O O Si O O Si O O Si O Si O Si O Si O O O Si O O O O O Si Si O O O Si O O O O Si O O Si O O O O O Si O Si O Si Si Si O O O O O Hf O Hf O O Hf Hf Hf Hf Hf O O O Hf O O O O Hf O Hf O O O O O O O O O O O O O Hf O Hf Hf O Hf Hf O O O O Hf Hf O O O Hf O O Hf O Hf Hf Hf O O O Hf O O O O Hf O O O O O Ga O Sn O Ga Sn O O", "tags": "11101010011010101100010010001110100001111110111101101010100001010011101011112111111121212122222122121222122212212221111121112221112222112212212111111111111", "positions_angstrom": [[2.188, 0.663, 13.754], [7.254, 9.475, 10.488], [3.946, 5.639, 12.152], [6.634, 8.382, 7.553], [7.03, 0.413, 13.597], [3.826, 2.789, 8.868], [7.64, 0.544, 10.484], [9.465, 2.589, 8.321], [0.504, 2.255, 7.857], [7.99, 6.51, 13.007], [1.63, 5.608, 9.428], [0.215, 10.23, 7.815], [8.64, 8.643, 10.809], [9.564, 5.928, 6.134], [6.216, 9.216, 11.731], [0.152, 10.073, 6.179], [8.628, 2.421, 12.25], [7.768, 2.64, 15.133], [8.408, 1.641, 5.884], [4.251, 2.934, 7.328], [5.741, 6.997, 7.555], [2.643, 6.581, 12.109], [5.97, 5.375, 7.476], [7.142, 5.053, 6.412], [6.925, 4.771, 11.518], [5.689, 0.572, 6.146], [8.088, 7.968, 7.01], [10.138, 7.206, 8.444], [8.897, 1.377, 11.069], [3.66, 4.484, 13.225], [5.882, 4.348, 10.367], [8.391, 1.663, 7.519], [4.367, 1.989, 10.199], [6.766, 9.087, 8.995], [2.854, 0.858, 6.192], [1.548, 0.157, 5.52], [4.211, 0.313, 5.476], [1.447, 0.646, 9.996], [1.149, 6.996, 9.052], [4.992, 2.424, 14.722], [5.783, 2.731, 10.477], [9.231, 8.829, 13.396], [3.468, 2.083, 11.557], [4.683, 4.481, 7.029], [1.044, 1.427, 14.723], [8.226, 7.733, 14.036], [4.444, 5.05, 10.711], [9.476, 2.269, 9.878], [3.076, 2.492, 6.267], [6.283, 3.378, 15.075], [2.072, 8.32, 9.055], [6.43, 4.784, 8.912], [0.651, 8.29, 11.749], [9.149, 4.119, 7.924], [6.672, 5.618, 12.858], [2.651, 0.53, 7.802], [5.27, 6.441, 12.72], [9.586, 7.378, 6.911], [9.504, 0.503, 5.486], [8.792, 3.213, 5.485], [6.974, 1.133, 5.296], [4.507, 0.392, 9.868], [6.045, 9.573, 6.64], [6.154, 9.61, 13.336], [5.433, 1.809, 7.183], [8.686, 4.574, 6.431], [9.896, 0.23, 11.743], [9.755, 9.111, 11.892], [2.098, 8.042, 12.514], [1.196, 0.878, 8.436], [5.003, 8.178, 18.967], [10.424, 8.464, 6.013], [6.968, 5.973, 17.079], [5.266, 10.774, 18.834], [3.959, 10.734, 16.708], [8.798, 7.022, 17.309], [10.48, 1.634, 20.831], [3.471, 4.379, 18.52], [6.847, 8.471, 17.172], [1.741, 5.512, 18.794], [5.122, 1.737, 17.342], [10.49, 4.368, 18.48], [10.653, 9.543, 18.555], [7.142, 9.862, 18.445], [6.98, 5.413, 22.22], [1.695, 3.047, 19.063], [5.231, 9.365, 22.584], [5.259, 3.006, 18.998], [5.231, 7.997, 21.114], [3.336, 2.83, 17.185], [3.475, 4.162, 20.634], [6.98, 6.881, 20.825], [10.483, 4.162, 20.637], [10.479, 5.411, 22.222], [3.478, 1.633, 20.828], [8.813, 1.882, 16.855], [5.227, 4.116, 22.584], [1.732, 9.362, 22.586], [6.123, 3.561, 16.706], [10.479, 6.881, 20.829], [6.985, 0.926, 17.074], [1.732, 4.115, 22.596], [1.729, 1.304, 22.646], [8.73, 1.308, 22.645], [10.626, 2.802, 17.108], [8.726, 6.56, 22.643], [6.987, 4.16, 20.636], [5.231, 1.306, 22.638], [5.202, 5.558, 18.836], [5.23, 2.747, 21.113], [6.987, 9.41, 20.63], [3.089, 9.758, 15.057], [1.729, 7.996, 21.111], [1.728, 6.558, 22.643], [8.73, 7.998, 21.112], [1.74, 6.909, 17.336], [8.747, 5.502, 18.788], [3.326, 8.344, 16.766], [1.612, 2.924, 14.481], [1.852, 8.204, 18.972], [10.48, 10.658, 22.217], [3.565, 9.63, 18.465], [1.489, 0.64, 16.092], [6.476, 4.679, 14.186], [3.481, 6.882, 20.829], [6.982, 10.662, 22.216], [10.482, 9.411, 20.63], [9.167, 10.771, 18.0], [6.927, 4.487, 18.497], [8.793, 8.388, 18.966], [1.729, 2.749, 21.12], [8.732, 2.751, 21.118], [3.479, 10.658, 22.215], [8.735, 4.116, 22.595], [1.803, 0.282, 18.609], [10.658, 8.291, 17.06], [3.479, 5.41, 22.22], [6.983, 1.632, 20.826], [6.766, 8.4, 14.241], [5.231, 6.558, 22.646], [8.733, 9.365, 22.587], [5.238, 6.988, 17.387], [3.479, 9.41, 20.629], [10.532, 5.766, 17.006], [3.116, 9.11, 11.848], [8.814, 7.178, 15.385], [2.077, 8.282, 14.122], [1.761, 1.859, 17.548], [3.518, 5.822, 16.989], [2.893, 9.809, 10.08], [9.909, 1.255, 14.823], [8.396, 1.528, 13.752], [3.32, 2.599, 13.44], [8.499, 2.992, 18.555], [4.676, 9.816, 13.979]]}, "run_times": ["melt and quench of 2 cells with the learned potential PET-MAD, 64 runs (155 atoms): 1,915 to 4,981 s each on 4 vCPUs (AMD EPYC, Intel Xeon).", "r²SCAN relaxation, 128 runs (155 atoms): 108 to 999 s each on 16 vCPUs (AMD EPYC, Intel Xeon).", "HSE06 single point, 4 runs (155 atoms): 549 to 798 s each on 16 vCPUs (AMD EPYC, Intel Xeon)."]}